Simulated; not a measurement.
{"material": "rutile TiO₂ with 2 B for Ti and 1 O vacancy in 16 formula units, in the lowest arrangement found, stress-free", "wanted": "its permittivity, soft modes and gap, as a capacitor's dielectric", "series": ["rutile TiO₂ with 2 M for Ti and 1 O vacancy in 16 formula units, in the lowest arrangement found, stress-free: M changes", "rutile TiO₂ with n times 2 B for Ti and 1 O vacancy, in the lowest arrangement found, stress-free: the share changes"], "method": "Plane-wave PAW DFT in VASP 6.6.1 (a patched build, r10 and r13), at 0 K and without spin, in a neutral periodic cell, Ti₁₄B₂O₃₁. It has a cutoff of 600 eV, mostly the GW potentials, a correction for Pulay stress, and 8 k-points, moved a quarter of a step off Γ. The learned potential PET-MAD relaxed all 44 distinct arrangements of the added and missing atoms. It then searched for distortions from 218 shaken starts, and PBEsol relaxed its lowest 3 minima and went on from the lowest. The arrangements had two searches, of which the second and longer favoured symmetric ones, and replaced the first only if PBEsol put it 3 meV per formula unit lower. Each functional relaxed the atoms and the lattice itself, and went on downhill wherever a vibration at Γ was unstable, alone or with a strain, whose stiffness was taken from the learned potential. So only distortions with this cell's period were tried. Force constants are by central differences: along all 138 directions in PBEsol, and along the soft and polar ones (16 in r²SCAN+rVV10 and 21 in the LDA) in the others, with PBEsol's between the rest. Optical permittivities and Born charges are by perturbation theory, which VASP doesn't have for meta-GGAs. So each permittivity that is labelled r²SCAN+rVV10 has that functional's structure and forces, but PBEsol's optical part and Born charges on that structure. For fields of 1 MV/cm, the atoms are relaxed at fixed strain under the field's forces on their zero-field Born charges, with the symmetry that the field leaves. Gaps are on a finer mesh through Γ. A hybrid's is for the r²SCAN+rVV10 structure, as PBEsol's gap there plus the hybrid's change from it on a coarse mesh. The dielectric-dependent hybrid is PBE0 with its share of exact exchange set to 1 over PBEsol's mean optical permittivity there.", "definitions": "Permittivities are relative and at fixed strain, for one domain with classical ions at 0 K, and have no part from moving walls, hopping defects or carriers. a, b and c are the conventional axes of the ideal rutile structure, as this cell deforms them. Where it shears them, values along a, b and c are along the three perpendicular directions that lie nearest to them. A mean is a third of the trace. A numerical range is for every force constant being 0.1 eV/Å² stiffer or softer, and a permittivity is given as over a value where a direction that carries a dipole is too flat to resolve. The permittivity between two fields is the change in electric displacement over the change in field, each applied to the relaxed cell. An axis's soft mode is the lowest transverse vibration that gives at least a tenth of the ions' permittivity along it, or else the one that gives most. Where several give about a tenth, a slight change in the forces can change which that is. A negative frequency is an imaginary one. A polar distortion is one that allows a polarisation which the ions on their ideal sites wouldn't, and may be only a dopant's off-centring. Shifts are from the nearest ideal sites, less the anions' mean shift. Their polarisation has no part from the electrons, and includes that of the atoms that move around a dopant or vacancy, which isn't ferroelectricity. Space groups hold within 0.012 Å, and coordinations are Hoppe's effective ones. A cell's framework is the bonds of the cations on Ti's sites, up to 1.3 times each one's mean length. The cell counts as its phase while it keeps most of the ideal framework's bonds, gains few others, and keeps roughly its shape, so it may be tilted, distorted, or rebuilt around a dopant.", "known_errors": ["Against measurements, where the first method is judged by marks that were set beforehand. In these checks alone, a cell with any polar distortion counts as having a 1/ε of 0, since none of the measured crystals is ferroelectric.", "1/ε of rutile, anatase, SnO₂ and GeO₂ at room temperature, in r²SCAN+rVV10, PBEsol and the LDA: 7 values are off by a mean 27%, 31% and 21%, or with signs −23%, −31% and −19% (mark 20%). That misses.", "1/ε of rutile, titanates and BaZrO₃ under 50 K, in r²SCAN+rVV10, PBEsol and the LDA: 6 values are off by a mean 32%, 49% and 31%, or with signs −27%, −49% and −2.7% (mark 20%). That misses.", "1/ε between undoped oxides or their axes, in r²SCAN+rVV10, PBEsol and the LDA: 20 changes are off by 23%, 24% and 26% of their mean size (mark 50%); the sign is right in 20, 20 and 20 of 20 (mark 80%). That passes. Scored again afterwards, with each polar cell's own permittivity: 20 changes are off by 24%, 26% and 26% of their mean size; the sign is right in 20, 19 and 20 of 20.", "1/ε with doping or alloying, in rutile, perovskites and MgO, where Al in rutile has only a sign, in r²SCAN+rVV10, PBEsol and the LDA: 7 changes are off by 132%, 122% and 136% of their mean size (mark 50%); the sign is right in 8, 5 and 7 of 10 (mark 80%). That misses. Scored again afterwards, with each polar cell's own permittivity: 7 changes are off by 62%, 72% and 63% of their mean size; the sign is right in 8, 6 and 7 of 10.", "SrTiO₃'s permittivity between ±1 MV/cm at room temperature, from a fit that is probably extrapolated, and which of two directions in rutile a field lowers more, in r²SCAN+rVV10, PBEsol and the LDA: 1 value is off by 39%, 54% and 17%, or with signs 39%, 54% and 17% (mark 30%); the sign is right in 1, 1 and 1 of 1 (mark 100%). That misses.", "Undoped oxides' soft modes at room temperature, in r²SCAN+rVV10, PBEsol and the LDA: 11 values are off by a mean 17%, 27% and 15%, or with signs −14%, −27% and −9% (mark 15%). That misses.", "Undoped oxides' lattice constants at room temperature, in r²SCAN+rVV10, PBEsol and the LDA: 12 values are off by a mean 0.2%, 0.3% and 1.2%, or with signs −0.2%, −0.3% and −1.2% (mark 0.5%). That passes.", "Undoped oxides' optical permittivity, which for the first method is PBEsol's on its structure, in r²SCAN+rVV10, PBEsol and the LDA: 7 values are off by a mean 15%, 16% and 15%, or with signs 15%, 16% and 15% (mark 10%). That misses.", "Undoped oxides' gaps, mostly optical ones, in HSE06, the dielectric-dependent hybrid, r²SCAN+rVV10, PBEsol and the LDA: 18 values are off by a mean 8%, 6%, 29%, 42% and 40%, or with signs −2.6%, 3.0%, −29%, −42% and −40% (mark 10%); 11 changes are off by 38%, 20%, 38%, 48% and 43% of their mean size (mark 50%); the sign is right in 10, 11, 10, 9 and 10 of 11 (mark 80%). That passes.", "Undoped rutile TiO₂ is much too soft here. Its permittivity in r²SCAN+rVV10 is about 270 along a and 440 along c, against a measured 90 and 167 at room temperature, and 115 and 251 at 4 K (Samara and Peercy). So it probably turns polar too readily with strain or dopants. In PBEsol even the stress-free crystal distorts, by its vibration at (½, ½, ¼), which the real one doesn't.", "A ferroelectric cell's permittivity is that of one frozen domain. So a dopant or strain that makes it more polar can lower it here, and yet raise it at room temperature, by bringing the Curie point nearer. No such permittivity has a check against measurements.", "A finer k-mesh moved a soft mode's force constant by up to 0.1 eV/Å² in rutile, anatase and SrTiO₃, which is about 3% of a permittivity of 100, and 30% of one of 1,000. Equivalent axes can differ by as much. Four cases were repeated whole on finer meshes, which moved their gaps by under 1%.", "In the first 63 repeats in Quantum ESPRESSO, with other potentials, PBEsol's 1/ε differed by a median 3%. Soft crystals differed more: KTaO₃'s permittivity was about 330 here and 2,500 there, and BaO's 109 and 75.", "A doped cell is one arrangement, and not an average over them. So the arrangement, and the cell's shape, can decide the sign of a change, and of a trend with the share.", "The learned potential slightly favours polar forms. Of the first 135 cells that were searched again from another seed, two ended lower, by 1 and 4 meV per formula unit. "], "doubts": ["Some of these results are doubtful; see the notes after them."], "static_permittivity_along_a_b_c": {"r²SCAN+rVV10": [81.7, 72.5, 82.9], "PBEsol": [93.6, 82.1, 100], "LDA": [72.0, 64.3, 79.9]}, "mean_static_permittivity": {"r²SCAN+rVV10": 79.1, "PBEsol": 92.0, "LDA": 72.0}, "principal_static_permittivities": {"r²SCAN+rVV10": [65.5, 83.8, 87.9], "PBEsol": [73.0, 101, 102], "LDA": [60.0, 75.6, 80.5]}, "optical_permittivity_along_a_b_c": {"PBEsol on the r²SCAN+rVV10 structure": [6.48, 6.38, 7.17], "PBEsol": [6.44, 6.35, 7.13], "LDA": [6.55, 6.45, 7.2]}, "along c (the most polarisable axis in PBEsol)": {"static_permittivity's_numerical_range": {"r²SCAN+rVV10": [80.7, 85.3], "PBEsol": [96.7, 104], "LDA": [77.8, 82.1]}, "permittivity_between_fields_of_±1_MV_per_cm": {"r²SCAN+rVV10": 81.8, "PBEsol": 98.5, "LDA": 79.0}, "polarisation_gained_in_each_field_uC_per_cm2": {"r²SCAN+rVV10": [7.26, 7.05], "PBEsol": [8.84, 8.42], "LDA": [6.97, 6.85]}, "energy_stored_in_each_field_J_per_cm3": {"r²SCAN+rVV10": [3.63, 3.48], "PBEsol": [4.4, 4.14], "LDA": [3.49, 3.4]}}, "soft_mode_along_a_b_c_per_cm": {"r²SCAN+rVV10": [86, 86, 137], "PBEsol": [80, 80, 99], "LDA": [86, 179, 139]}, "its_share_of_the_ions'_permittivity": {"r²SCAN+rVV10": [0.22, 0.13, 0.27], "PBEsol": [0.27, 0.13, 0.14], "LDA": [0.14, 0.15, 0.19]}, "the_cell's_lowest_and_highest_optical_vibration_per_cm": {"PBEsol": [80, 1180]}, "gap_eV": {"r²SCAN+rVV10": 2.5, "PBEsol": 2.12, "LDA": 2.1, "HSE06": 3.7, "dielectric-dependent hybrid": 3.5}, "dielectric-dependent_hybrid's_share_of_exact_exchange": 0.15, "space_group": {"r²SCAN+rVV10": "P1, with a polar distortion", "PBEsol": "P1, with a polar distortion", "LDA": "P1, with a polar distortion"}, "a_b_c_A": {"r²SCAN+rVV10": [4.602, 4.583, 2.925], "PBEsol": [4.61, 4.592, 2.918], "LDA": [4.566, 4.545, 2.898]}, "angles_deg": {"r²SCAN+rVV10": [90.0, 89.9, 90.0], "PBEsol": [90.0, 89.9, 90.0], "LDA": [90.0, 89.9, 90.0]}, "volume_per_formula_unit_A3": {"r²SCAN+rVV10": 30.84, "PBEsol": 30.89, "LDA": 30.07}, "mean_polar_shift_of_Ti_along_a_b_c_A": {"r²SCAN+rVV10": [0.057, -0.02, 0.034], "PBEsol": [0.056, -0.021, 0.036], "LDA": [0.057, -0.015, 0.034]}, "polarisation_of_the_ions'_shifts_by_formal_charges_uC_per_cm2": {"r²SCAN+rVV10": 26.9, "PBEsol": 27.1, "LDA": 27.1}, "what_explains_them_in_r²SCAN+rVV10": {"by_element": {"Ti": {"mean_bond_A": 1.935, "shortest_bond_A": 1.744, "coordination": 5.5, "largest_shift_A": 0.28, "mean_PBEsol_born_charge_along_a_b_c_e": [5.92, 5.81, 6.62]}, "B": {"mean_bond_A": 1.389, "shortest_bond_A": 1.377, "coordination": 3.0, "largest_shift_A": 1.14, "mean_PBEsol_born_charge_along_a_b_c_e": [2.34, 2.41, 3.87]}, "O": {"largest_shift_A": 0.32, "mean_PBEsol_born_charge_along_a_b_c_e": [-2.83, -2.78, -3.24]}}, "framework's_bonds": {"ideal": 93, "lost": 4, "new": 0}, "cations_on_the_sites_beside_each_anion_vacancy": ["B B Ti"], "valence_edge": {"over_the_mean_potential_at_the_oxygen_cores_eV": 122.7, "elements'_shares": {"O": 0.97}}, "conduction_edge": {"over_the_mean_potential_at_the_oxygen_cores_eV": 125.19, "elements'_shares": {"Ti": 0.94, "O": 0.06}}}, "changes": {"from": "rutile TiO₂, stress-free", "1000 over the mean static permittivity": {"r²SCAN+rVV10": 9.5, "PBEsol": 8.8, "LDA": 9.8, "methods_agree_on_the_sign": "yes"}, "the permittivity between fields of ±1 MV/cm along the most polarisable axis": {"r²SCAN+rVV10": -222.2, "PBEsol": -316.5, "LDA": -193.0, "methods_agree_on_the_sign": "yes"}, "the gap, in eV": {"r²SCAN+rVV10": 0.29, "PBEsol": 0.25, "LDA": 0.26, "HSE06": 0.3, "dielectric-dependent hybrid": 0.5, "methods_agree_on_the_sign": "yes"}}, "r²SCAN+rVV10_structure": {"cell_A": [[4.607, 4.58, 5.853], [4.596, 4.583, -5.847], [-4.608, 4.585, -5.855]], "fractional_positions": {"Ti": "0.1283 0.3752 0.0028; 0.9970 0.9969 0.9947; 0.3736 0.1173 0.0093; 0.3987 0.6380 0.4962; 0.2476 0.2649 0.5103; 0.6267 0.3613 0.5042; 0.5027 0.0087 0.4927; 0.8923 0.1051 0.4985; 0.2545 0.7429 0.0040; 0.6175 0.8836 0.9864; 0.4889 0.5072 0.9933; 0.8656 0.6278 0.9872; 0.7437 0.2533 0.0029; 0.7772 0.7358 0.5077", "B": "0.1396 0.9924 0.3948; 0.8826 0.5066 0.3770", "O": "0.1084 0.0880 0.4779; 0.2491 0.2431 0.7195; 0.4773 0.0313 0.7004; 0.0012 0.4735 0.3200; 0.1008 0.5935 0.0247; 0.2859 0.2223 0.3119; 0.1514 0.1528 0.0027; 0.3541 0.3393 0.0082; 0.6157 0.0824 0.0263; 0.0343 0.9761 0.8067; 0.2751 0.7092 0.8240; 0.3139 0.8647 0.4896; 0.5214 0.4748 0.8011; 0.2217 0.7786 0.2090; 0.3980 0.4160 0.4985; 0.6039 0.5958 0.5024; 0.7771 0.2205 0.8097; 0.4769 0.5164 0.2088; 0.6646 0.1451 0.5092; 0.8456 0.3621 0.4870; 0.7275 0.2752 0.2009; 0.9934 0.0278 0.2136; 0.7155 0.7688 0.7005; 0.9768 0.5353 0.7206; 0.5226 0.9628 0.3139; 0.4143 0.8864 0.0203; 0.7980 0.6841 0.3196; 0.6472 0.6518 0.0010; 0.8495 0.8488 0.0019; 0.9048 0.3962 0.0123; 0.8849 0.9076 0.4956"}}, "notes_on_the_results": {"doubts": ["In r²SCAN+rVV10, PBEsol and the LDA the cell is polar, so its permittivity may be a frozen ferroelectric's, and far from that at room temperature."]}, "run_times": ["a search with the learned potential PET-MAD, 4 runs (47 atoms): 305 to 613 s each on 16 vCPUs (AMD EPYC).", "a search with the learned potential PET-MAD, 4 runs (47 atoms): 315 to 462 s each on 32 vCPUs (AMD EPYC).", "PBEsol relaxation in VASP, 19 runs (47 atoms): 147 to 729 s each on 32 vCPUs (AMD EPYC, Intel Xeon).", "PBEsol forces on displaced atoms in VASP, 29 runs (47 atoms): 975 to 4,513 s each on 32 vCPUs (AMD EPYC, Intel Xeon).", "r²SCAN+rVV10 relaxation in VASP, 7 runs (47 atoms): 552 to 1,457 s each on 32 vCPUs (AMD EPYC, Intel Xeon).", "PBEsol permittivity and Born charges by perturbation theory in VASP, 3 runs (47 atoms): 1,748 to 4,239 s each on 32 vCPUs (AMD EPYC, Intel Xeon).", "r²SCAN+rVV10 forces on displaced atoms in VASP, 14 runs (47 atoms): 853 to 1,863 s each on 32 vCPUs (AMD EPYC).", "LDA relaxation in VASP, 5 runs (47 atoms): 101 to 610 s each on 32 vCPUs (AMD EPYC, Intel Xeon).", "LDA forces on displaced atoms in VASP, 8 runs (47 atoms): 235 to 1,366 s each on 32 vCPUs (AMD EPYC, Intel Xeon).", "r²SCAN+rVV10 relaxation under constant forces in VASP, 2 runs (47 atoms): 1,717 to 1,924 s each on 32 vCPUs (AMD EPYC).", "r²SCAN+rVV10 levels on a fine mesh in VASP (47 atoms): 1,235 s on 32 vCPUs (AMD EPYC).", "PBEsol relaxation under constant forces in VASP, 2 runs (47 atoms): 734 to 794 s each on 32 vCPUs (AMD EPYC).", "PBEsol levels on a fine mesh in VASP, 5 runs (47 atoms): 517 to 1,075 s each on 32 vCPUs (AMD EPYC, Intel Xeon).", "LDA permittivity and Born charges by perturbation theory in VASP (47 atoms): 2,438 s on 32 vCPUs (AMD EPYC).", "LDA relaxation under constant forces in VASP, 2 runs (47 atoms): 416 to 604 s each on 32 vCPUs (AMD EPYC, Intel Xeon).", "LDA levels on a fine mesh in VASP (47 atoms): 619 s on 32 vCPUs (Intel Xeon).", "HSE06 single point in VASP, 4 runs (47 atoms): 1,119 to 1,580 s each on 32 vCPUs (AMD EPYC, Intel Xeon).", "dielectric-dependent hybrid single point in VASP (47 atoms): 1,092 s on 32 vCPUs (Intel Xeon)."]}